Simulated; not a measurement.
{"film": "borosilicate glass with four B to 15 Si", "guest": "Ca", "charge": "+2", "method": "Plane-wave PAW DFT in our DFT code, at Γ, in fixed periodic cells with one added atom of the guest. Many starts were proposed by a learned potential, and r²SCAN found every structure here, with a cutoff of 330 eV, coarse grids and a held total spin. Energies are single points at those structures, with a free spin and the program's search for lower electronic states, in r²SCAN, r²SCAN+rVV10 and PBEsol at 570 eV, and in HSE06 and DD-PBE0 at 510 eV. (The cutoffs are smooth, and the program's warnings quote their upper ends, 10% higher.) Another method may prefer another site, spin or path than r²SCAN's. DD-PBE0 is PBE0 with 1/ε∞ of exact exchange, here 0.47. A full shell with a wide gap was tested for a magnetic state only in r²SCAN. There is no spin–orbit coupling, and no thermal or zero-point term. A cell's highest filled and lowest empty Kohn–Sham levels are given where they lie at the guest, shifted for its images, which can put them outside the gap.", "cells": "The film is modelled by 5 periodic cells, with no surface, which were chosen from 12 for a low energy and a wide gap. Each was built from chosen groups, with no dangling bond, by Wooten, Winer and Weaire's bond switching on our own rough springs, at a chosen 2.12 g/cm³, so its chemistry is assumed, and a deposited film has more defects. The learned potential PET-MAD-S 1.6 then relaxed each, with or without a brief anneal, and kept whichever of 40 or more local disturbances lowered it, and r²SCAN+rVV10 relaxed it to zero stress. This record uses 2 of them.", "check_against_measurements": "This film and charge haven't been checked. In the method's main check, which it missed, singly charged ions' barriers in SiO₂ and As₂Se₃ were about a quarter too low. Six looser comparisons were from 56% too low to 31% too high, and four disputed or doubtful measurements were missed by factors of 2 to 9.", "known_errors": "Cells' barriers scatter by a median 21% of their mean. A missed chain leaves a barrier too high, and a missed site too low. Searched twice as hard from another seed, 11 barriers under 2.8 eV moved by a mean of 7% (37% at worst). Higher ones are usually too high: 11 moved by a mean of 12% (39% at worst), mostly downwards. The RPA, at r²SCAN's structures, differed from 113 full shells' barriers by a mean of 4%, and VASP's r²SCAN from 14 barriers by 1%. In cells four times as large, 9 barriers at charge +1 moved by a mean of 1.4%, and 3 other saddles weren't found again. Real films have rarer and deeper traps, and other defects, than a few small cells do.", "film_alone": {"atoms_in_a_cell": {"Si": 30, "B": 8, "O": 72}, "density_g_per_cm3": 2.11, "r²SCAN_permittivity_at_Γ_as_a_median_of_three_cells": {"static": 3.62, "optical": 2.11}, "gap_at_Γ_eV": {"r²SCAN": 6.36, "r²SCAN+rVV10": 6.22, "PBEsol": 5.68, "HSE06": 7.48, "DD-PBE0": 10.54}}, "definitions": "A cell's barrier is the highest top on the lowest chain of hops found that takes the guest from its lowest site to a site at least 10 Å away, and counts from the lowest site. The search, in r²SCAN, pulled the guest from the low sites in many directions, ran elastic bands between some of them, converged the saddles that mattered, and relaxed to both sides of each. The other methods were run only at the first site and r²SCAN's one or two highest tops, so they can miss their own highest. It's that atom's own barrier, with no field and no other defect. The charge is the whole cell's, and the barrier has no correction for its images. The film's strain energy is that of its atoms as they stand, with the guest taken away, over the untouched film. Its lasting change compares the last site with the first, each emptied and relaxed. Two of the film's atoms count as bonded up to 0.33 Å over their covalent radii's sum, unless both are Si, Ge, B or P and they share two or more N, O or C neighbours. A bond is listed as broken or made only if their distance also changes by over 0.5 Å, and a metal's contacts with metals, Si or Ge aren't listed.", "this_charge's_mean_energy_over_the_stablest_at_mid-gap_eV": {"r²SCAN": 0.0, "HSE06": 0.0}, "mean_barrier_eV": {"r²SCAN": 1.2, "r²SCAN+rVV10": 1.21, "PBEsol": 1.14, "HSE06": 1.15, "DD-PBE0": 1.12}, "methods_spread_percent_of_r²SCAN's": 7, "methods_agree_on_the_cells'_order": true, "rates": {"about": "log₁₀ of the rate a second of such a move, from each method's mean barrier, with an assumed prefactor of 10¹³ a second, no field, and the film and the charge unchanged. An error of 0.2 eV is 1.5 powers of ten at 400 °C.", "100 °C": {"r²SCAN": -3.2, "r²SCAN+rVV10": -3.3, "PBEsol": -2.4, "HSE06": -2.5, "DD-PBE0": -2.1, "r²SCAN's_slowest_and_fastest_cells": [-7.4, 1.1]}, "400 °C": {"r²SCAN": 4.0, "r²SCAN+rVV10": 3.9, "PBEsol": 4.5, "HSE06": 4.4, "DD-PBE0": 4.6, "r²SCAN's_slowest_and_fastest_cells": [1.7, 6.4]}}, "by_cell": {"cell 1": {"search": "117 pulls and 7 bands met 47 sites and 20 converged saddles, in 6,424 force calls, of which the last 4,122 gained little or nothing.", "barrier_eV": {"r²SCAN": 0.88, "r²SCAN+rVV10": 0.89, "PBEsol": 0.89, "HSE06": 0.83, "DD-PBE0": 0.84, "r²SCAN in VASP 6.6.1": 0.88}, "r²SCAN": {"lowest_site": {"film's_bonds_changed": "none", "neighbours_Å": "O 2.42, O 2.47, O 2.54, O 2.55, O 2.65, O 2.65", "guest's_Bader_charge_e": 1.73, "cell's_moment_μB": 0, "lowest_empty_level": {"over_the_film's_valence_edge_eV": 4.0, "share_on_the_guest": 0.44}, "film's_strain_energy_eV": 1.6, "atoms_within_3.6_Å_of_the_guest_xyz": "O -1.15 -1.87 -1.01; O -2.17 -0.75 0.91; O 0.31 2.09 -1.41; O -1.82 1.64 0.73; O 1.17 -2.06 1.19; O 1.59 -0.01 -2.12; Si -2.09 -2.27 0.31; Si 1.76 1.63 -2.06; Si -3.10 0.60 0.77"}, "highest_top": {"distance_from_the_lowest_site_Å": 5.5, "film's_bonds_changed_since_then": "none", "neighbours_Å": "O 2.44, O 2.58, O 2.72, O 2.76", "guest's_Bader_charge_e": 1.79, "cell's_moment_μB": 0, "lowest_empty_level": {"over_the_film's_valence_edge_eV": 3.0, "share_on_the_guest": 0.75}, "film's_strain_energy_eV": 1.42, "atoms_within_3.6_Å_of_the_guest_xyz": "O 0.16 -1.80 1.64; O -0.30 -2.47 -0.67; O 2.28 -0.48 1.40; O 0.23 2.64 -0.77; O -2.18 2.16 -0.24; O -2.59 -0.85 -1.55; Si -0.51 -3.08 0.86; Si 1.54 -1.48 2.50; Si -1.29 2.90 -1.38"}, "hops": [{"top_eV": 0.88, "neighbours_at_the_top_Å": "O 2.44, O 2.58, O 2.72, O 2.76", "next_site_eV": 0.53, "neighbours_there_Å": "O 2.36, O 2.42, O 2.48, O 2.53, O 2.88", "guest_moves_Å": 6.4, "film's_largest_move_Å": 0.9, "lesser_sites_passed": 5}, {"top_eV": 0.81, "neighbours_at_the_top_Å": "O 2.30, O 2.43, O 2.59", "next_site_eV": 0.37, "neighbours_there_Å": "O 2.33, O 2.37, O 2.45, O 2.47, O 2.63, O 2.68", "guest_moves_Å": 2.8, "film's_largest_move_Å": 0.4, "lesser_sites_passed": 1}, {"top_eV": 0.68, "neighbours_at_the_top_Å": "O 2.34, O 2.38, O 2.45, O 2.47, O 2.99", "next_site_eV": 0.24, "neighbours_there_Å": "O 2.38, O 2.43, O 2.57, O 2.68, O 2.81", "guest_moves_Å": 5.6, "film's_largest_move_Å": 0.8, "lesser_sites_passed": 2}], "film's_bonds_changed_at_the_end": "none", "lasting_change_in_the_film_eV": 0.0}}, "cell 2": {"search": "109 pulls and 4 bands met 35 sites and 16 converged saddles, in 7,001 force calls, of which the last 4,102 gained little or nothing.", "barrier_eV": {"r²SCAN": 1.51, "r²SCAN+rVV10": 1.52, "PBEsol": 1.38, "HSE06": 1.47, "DD-PBE0": 1.4}, "r²SCAN": {"lowest_site": {"film's_bonds_changed": "none", "neighbours_Å": "O 2.38, O 2.44, O 2.55, O 2.58, O 2.64, O 2.99", "guest's_Bader_charge_e": 1.74, "cell's_moment_μB": 0, "film's_strain_energy_eV": 1.37, "atoms_within_3.6_Å_of_the_guest_xyz": "O -1.94 0.50 1.28; O 0.43 -0.84 2.25; O 0.15 -2.50 0.46; O -2.36 0.41 -0.98; O 1.75 1.79 0.85; B -2.86 0.66 0.27; O 1.38 2.02 -1.73; Si 0.77 -2.44 1.98; O 0.94 -1.34 -2.82; O -0.61 -2.83 -1.93; Si 2.04 2.80 -0.44; B 0.92 -0.16 3.38; B -2.32 0.56 2.66"}, "highest_top": {"distance_from_the_lowest_site_Å": 9.3, "film's_bonds_changed_since_then": "none", "neighbours_Å": "O 2.23, O 2.28, O 2.41, O 2.45, O 2.48", "guest's_Bader_charge_e": 1.69, "cell's_moment_μB": 0, "lowest_empty_level": {"over_the_film's_valence_edge_eV": 3.85, "share_on_the_guest": 0.43}, "film's_strain_energy_eV": 1.94, "atoms_within_3.6_Å_of_the_guest_xyz": "O 1.91 -1.14 -0.09; O -1.75 1.03 1.03; O -1.37 1.33 -1.48; O 0.27 -1.55 1.88; O -0.27 -0.50 -2.42; Si -2.60 1.03 -0.42; B -0.82 0.76 -2.63; Si 1.58 -2.24 1.08; O -3.00 -0.50 -0.68; Si 3.23 -0.28 -0.69; O 3.17 1.19 -0.05; Si -1.70 2.29 2.13"}, "hops": [{"top_eV": 0.58, "neighbours_at_the_top_Å": "O 2.31, O 2.38, O 2.57, O 2.67, O 2.86, O 2.88", "next_site_eV": 0.16, "neighbours_there_Å": "O 2.39, O 2.47, O 2.58, O 2.64, O 2.66, O 2.73, O 2.75, O 2.97", "guest_moves_Å": 3.9, "film's_largest_move_Å": 0.7}, {"top_eV": 0.95, "neighbours_at_the_top_Å": "O 2.32, O 2.33, O 2.37, O 2.52, O 2.62, O 2.71", "next_site_eV": 0.58, "neighbours_there_Å": "O 2.36, O 2.45, O 2.45, O 2.53, O 2.59, O 2.68", "guest_moves_Å": 3.4, "film's_largest_move_Å": 0.9}, {"top_eV": 1.24, "neighbours_at_the_top_Å": "O 2.25, O 2.32, O 2.38, O 2.48", "next_site_eV": 0.24, "neighbours_there_Å": "O 2.39, O 2.44, O 2.44, O 2.47, O 2.55, O 2.91", "guest_moves_Å": 4.6, "film's_largest_move_Å": 0.5, "lesser_sites_passed": 2}, {"top_eV": 1.32, "neighbours_at_the_top_Å": "O 2.44, O 2.56, O 2.57, O 2.74", "next_site_eV": 0.41, "neighbours_there_Å": "O 2.29, O 2.34, O 2.37, O 2.50, O 2.58, O 2.67, O 2.69, O 2.91", "guest_moves_Å": 4.3, "film's_largest_move_Å": 0.7, "lesser_sites_passed": 1}, {"top_eV": 1.51, "neighbours_at_the_top_Å": "O 2.23, O 2.28, O 2.41, O 2.45, O 2.48", "next_site_eV": 0.66, "neighbours_there_Å": "O 2.34, O 2.43, O 2.44, O 2.45, O 2.53, O 2.78, O 2.80", "guest_moves_Å": 3.6, "film's_largest_move_Å": 1.0}], "film's_bonds_changed_at_the_end": "none", "lasting_change_in_the_film_eV": -0.07}}}, "run_times": ["further relaxations at one charge, in r²SCAN at the searches' cutoff, in our DFT code, 2 runs (111 atoms): 2,254 to 5,506 s each on 8 vCPUs (AMD EPYC, Intel Xeon).", "a stretch of the search for hops, in r²SCAN at the searches' cutoff, in our DFT code, 4 runs (111 atoms): 3,547 to 7,871 s each on 16 vCPUs (AMD EPYC 9755, Intel Xeon).", "bands that could complete a lower chain, in r²SCAN at the searches' cutoff, in our DFT code (111 atoms): 15 s on one H100.", "single points in r²SCAN, with the search for lower states, in our DFT code, 6 runs (110 to 111 atoms): 129 to 580 s each on 8 vCPUs (AMD EPYC, AMD EPYC 9755, Intel Xeon).", "single points in r²SCAN, then r²SCAN+rVV10, then PBEsol, with the search for lower states, in our DFT code, 6 runs (111 atoms): 67 to 240 s each on 8 vCPUs (AMD EPYC, AMD EPYC 9755, Intel Xeon).", "single points in HSE06, then DD-PBE0, with the search for lower states, in our DFT code, 6 runs (111 atoms): 15 to 19 s each on one H100.", "relaxations of the film with the guest taken out, in r²SCAN at the searches' cutoff, in our DFT code, 2 runs (110 atoms): 290 to 319 s each on 4 vCPUs (AMD EPYC 9755)."]}